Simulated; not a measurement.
{"formula": "CsAg5Te3", "space_group": "P4_2/mnm", "property": "relaxed structure and ground state", "method": {"name": "PBEsol", "program": "VASP 6.6.1", "in_general": "The crystal is relaxed with density functional theory in VASP, a plane-wave PAW code, using PBEsol, a GGA functional, with spin. DFT starts from a learned potential's guess (PET-MAD or PET-OMat) where that lies near the starting structure, and from the starting structure too where the guess goes far. A few collinear magnetic orders are tried wherever a moment survives, and the relaxation keeps the starting symmetry unless such an order lowers it. All this is at 0 K, for perfectly ordered crystals, without zero-point energy, spin–orbit coupling, a Hubbard U or long-range dispersion forces. VASP gives the energies, forces and stresses, and our own optimiser moves the atoms and the cell, with the stress corrected for the finite cutoff."}, "structure": {"cell": {"a": 14.485, "c": 4.494}, "sites": [["Cs", "4f", 0.1118, 0.1118, 0], ["Ag", "4g", 0.1798, 0.8202, 0], ["Ag", "8i", 0.0154, 0.3986, 0], ["Ag", "8i", 0.2113, 0.4181, 0], ["Te", "4f", 0.4002, 0.4002, 0], ["Te", "8i", 0.1762, 0.6169, 0]], "relaxed_in": "PBEsol", "starting_structure": "a measured one from the Crystallography Open Database", "before_relaxation": {"space_group": "P4_2/mnm", "cell": {"a": 14.672, "c": 4.601}, "sites": [["Cs", "4f", 0.1133, 0.1133, 0], ["Ag", "4g", 0.1762, 0.8238, 0], ["Ag", "8i", 0.0177, 0.3955, 0], ["Ag", "8i", 0.2142, 0.4184, 0], ["Te", "4f", 0.4003, 0.4003, 0], ["Te", "8i", 0.1721, 0.6154, 0]]}}, "values": {"volume_Å3_per_atom": 26.19, "density_g_per_cm3": 7.43, "formation_energy_eV_per_atom": -0.272, "band_gap_eV": 0.0, "magnetic_order": "none"}, "measured": ["Measured at an unlisted temperature: a = 14.672 Å and c = 4.601 Å (Li et al., Journal of Alloys and Compounds, 1995; COD 1509919). The relaxed volume is 4.8% smaller. In the measured cell, the relaxed fractional coordinates put every atom within 0.08 Å of its measured place."], "notes_on_the_results": {"notes": ["Relaxed CsAg₅Te₃: space group P4_2/mnm, 36 atoms in the primitive cell, 26.19 Å³ per atom, 7.43 g/cm³", "Neighbours: Cs has 8 Te (4 at 3.80 and 4 at 3.81 Å) [CsTe₈ cube]. Ag1 has 4 Te (2 at 2.78 and 2 at 2.95 Å) and 4 Ag at 3.09 Å [AgTe₄ tetrahedron, angles 92 to 114°]. Ag2 has 3 Te (1 at 2.78 and 2 at 2.90 Å) and 8 Ag at 2.85 to 3.09 Å. Ag3 has 4 Te (1 at 2.75, 1 at 2.92 and 2 at 2.96 Å) and 5 Ag (1 at 2.85 and 4 at 3.09 Å) [AgTe₄ tetrahedron, angles 99 to 115°]. Te1 has 4 Ag (2 at 2.75 and 2 at 2.78 Å) and 4 Cs at 3.80 Å [TeAg₄Cs₄ square antiprism]. Te2 has 7 Ag at 2.78 to 2.96 Å and 2 Cs at 3.81 Å.", "Formation energy: −0.272 eV per atom, from bcc Cs (space group Im-3m), fcc Ag (space group Fm-3m) and trigonal Te (space group P3_121).", "Magnetism: no moments. No lower state came from starting with parallel spins.", "Band gap (PBEsol): none, or under 0.05 eV, as the valence and conduction bands touch or nearly do. The density of states at the Fermi level, averaged over about 0.1 eV, is 0.05 per eV per atom."]}, "run_times": {"this_calculation": ["The learned potential PET-MAD, first guess at the structure, which DFT may not use (36 atoms): 12 s on 4 vCPUs (AMD EPYC).", "VASP, PBEsol single point, 5 runs (36 atoms): from 4.7 min (6 k-points, spin-polarised, light settings) to 19 min (81 k-points) on 32 vCPUs, summing to 61 min.", "The learned potential PET-OMat, finite-difference Hessian to precondition DFT's relaxation (36 atoms): 14 s on 4 vCPUs (AMD EPYC).", "VASP, PBEsol relaxation (36 atoms, 12 k-points, 5 steps): 21 min on 32 vCPUs (Intel Xeon).", "VASP, PBEsol single point with band energies (36 atoms, 81 k-points, bands at 141 k-points): 64 min on 32 vCPUs (Intel Xeon).", "Together these used 78 vCPU-hours."]}}